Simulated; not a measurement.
{"formula": "Pd5AgSi", "space_group": "P4/mmm", "property": "optical response and colour of a metal", "method": {"name": "r²SCAN", "program": "dft", "known_error": "In our tests on 21 metals, its reflectance near 633 nm missed the measured one by 4 percentage points in the median, but by 19 to 28 in copper, TiN and AuAl₂, and in an earlier test by 38 in VN."}, "notes": ["The spectrum is that of independent particles, without local fields or spin–orbit coupling. The free electrons' damping isn't calculated, but taken as 0.1 eV. The transitions between bands are smeared by 0.1 eV, and their lifetimes, which would smooth peaks and dips, are left out.", "A reflectance is a flat surface's at normal incidence, and the colour is that of its mirror reflection in daylight. They and ε are means over polarisations. The film is free-standing and has that mean ε, and the sunlight is AM1.5G. The sphere is far smaller than the wavelength, and a value for a range is a mean over photon energy.", "The lowest plasmon is taken as the first energy at which ε₁ rises through zero with an ε₂ under 2, or under 5 if that zero is sharp."], "structure": {"cell": {"a": 3.948, "c": 6.913}, "sites": [["Pd", "1a", 0, 0, 0], ["Pd", "4i", 0, 0.5, 0.2968], ["Ag", "1c", 0.5, 0.5, 0], ["Si", "1b", 0, 0, 0.5]], "relaxed_in": "r²SCAN", "starting_structure": "a calculated one from the Alexandria database"}, "values": {"unscreened_plasma_energy_of_free_electrons_eV": 5.36, "least_unscreened_plasma_energy_over_polarisations_eV": 4.67, "polarisation_of_plasmon_and_onset": "across c", "lowest_plasmon_eV": null, "interband_onset_eV": null, "reflectance_percent": {"450 nm": 53, "550 nm": 56, "633 nm": 59, "650 nm": 59}, "permittivity_at_633_nm": {"ε1": -5.6, "ε2": 18}, "interband_ε2": {"0.5 eV": 39, "0.75 eV": 42, "1 eV": 33, "1.25 eV": 26, "1.5 eV": 24, "2 eV": 17, "3 eV": 11, "5 eV": 5.2}, "plasmonic_quality_−ε1/ε2_at_633_nm": 0.31, "colour_CIELAB": {"L*": 80, "a*": 0, "b*": 4, "C*": 4}, "sunlight_absorbed_by_an_opaque_piece_percent": 37, "daylight_through_a_10_nm_film_percent": 27, "width_of_hyperbolic_range_eV": 0.0, "absorption_of_a_small_sphere_in_water_um2_per_um3": {"400 to 700 nm": 19, "700 to 1350 nm": 5.3}, "mean_interband_ε2_from_800_to_2500_nm": 33}, "ground_state": {"method": "r²SCAN", "program": "dft", "energy_above_hull_meV_per_atom": 21, "magnetic_order": "none"}, "notes_on_the_results": {"notes": ["The free electrons' plasma energy is 5.36 eV (5.7 across c and 4.7 along c). The plasmon is given for light polarised across c, where the crystal conducts best. That polarisation's ε₁ first rises through zero at 6.70 eV, but with an ε₂ of 3.0 that is too damped to count as a plasmon. With such a loss a zero counts only if its width is under a fifth of its energy, and this one's width is 4.31 eV. That polarisation has no plasmon up to 24 eV.", "Up to 8 eV, the mean ε₂ of the transitions between bands has a local peak of 45 at 0.7 eV. For light polarised across c, the ε₂ of the transitions between bands is already over 1 at 0.3 eV, the lowest energy that is looked at, so no onset is given.", "At 633 nm, depending on the polarisation, it reflects 60% across c and 55% along c, a contrast of 5 points.", "The absorption of a small sphere of it in water has no strong, clear peak between 0.5 and 5 eV, but rises to 90 μm² per μm³ by 5 eV. The sphere's plasmon needs ε₁ near −3.5 and a small ε₂.", "From 6.20 eV to 6.70 eV, ε₁ is negative for one polarisation and positive for another. But to count as hyperbolic it has to be larger in size than ε₂ in both, and no such range is 0.05 eV wide. Within that stretch it comes nearest at 6.47 eV, where ε is −0.40 + 3.1i across c and 0.41 + 3.2i along c."]}, "run_times": {"this_property": ["r²SCAN single point with independent-particle optics (7 atoms, 576 k-points, 117 bands, k·p interpolation between the k-points): 96 s on 4 vCPUs (AMD EPYC)."]}}